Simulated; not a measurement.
{"formula": "Y3Rh3Ga8", "space_group": "Immm", "property": "pair of antisites", "of": {"defect": "Ga and Rh on each other's sites", "charge": 0}, "method": {"name": "r²SCAN supercell, relaxed in a fixed cell", "program": "dft", "known_error": "It wasn't checked against measurement; in our tests larger cells changed it by up to 0.52 eV, and may change it by more where the two atoms aren't neighbours or leave their sites."}, "notes": ["Two nearby atoms of unlike elements, from among Ga, Rh and Y, were exchanged in a supercell of 56 atoms that repeats every 10.0 Å, and all atoms were relaxed in the fixed cell.", "An element's sites are numbered in the order in which the structure lists them."], "structure": {"cell": {"a": 4.171, "b": 9.724, "c": 12.303}, "sites": [["Y", "2a", 0, 0, 0], ["Y", "4i", 0, 0, 0.3285], ["Rh", "2d", 0.5, 0, 0.5], ["Rh", "4h", 0, 0.2236, 0.5], ["Ga", "8l", 0, 0.2832, 0.122], ["Ga", "8l", 0, 0.3688, 0.3297]], "relaxed_in": "r²SCAN", "starting_structure": "a calculated one from the Materials Project"}, "values": {"energy_to_exchange_two_nearby_atoms_eV": 0.39}, "ground_state": {"method": "r²SCAN", "program": "dft", "energy_above_hull_meV_per_atom": 43, "magnetic_order": "none"}, "notes_on_the_results": {"notes": ["The cheapest pair that stays exchanged is Ga2–Rh2 (2.53 Å), whose exchange takes 0.39 eV.", "The mean distance to the atoms that were nearest to each site goes from 2.60 to 2.55 Å with Rh on Ga2's site (5 Ga, which end at 2.50 to 2.68 Å) and from 2.56 to 2.65 Å with Ga on Rh2's site (5 Ga and 1 Rh, which end at 2.52 to 2.70 Å).", "A learned potential (PET-OMat) gave DFT its first guesses, and found no other low minimum by pushing the atoms around this pair, leaving aside any in which it goes back. Also relaxed: Ga1–Rh1 (2.59 Å), 0.27 eV higher; Ga2–Rh1 (4.65 Å), 0.28 eV higher; Ga2–Rh1 (4.25 Å), 0.40 eV higher; Ga1–Rh2 (2.57 Å), 0.67 eV higher; Ga2–Y1 (5.41 Å), 3.64 eV higher; Rh1–Y2 (6.32 Å), 4.04 eV higher; another Rh1–Y2 (6.32 Å), 4.04 eV higher. Part of that comparison is only on the relaxation's coarser k-points. Rh1–Y2 (2.97 Å), Rh2–Y2 (3.03 Å) and Ga2–Y1 (3.22 Å) don't count, since on relaxing one of the two atoms goes back to its own site. Further pairs were relaxed only with that potential, which puts Ga2–Y2 (3.12 Å), Ga1–Y2 (3.03 Å), Ga2–Y2 (3.59 Å) and 5 more higher, though it can misrank them."]}, "run_times": {"this_property": ["The learned potential PET-OMat, relaxations of a supercell with an antisite pair, 2 runs (56 atoms): 41 s (5 defect positions) and 52 s (14 defect positions) on 16 vCPUs (Intel Xeon).", "r²SCAN relaxation in a fixed cell, 13 runs (56 atoms, 18 k-points): from 54 s (4 steps) to 5.4 min (17 steps) on 16 vCPUs, summing to 24 min.", "r²SCAN single point, 25 runs: from 16 s (14 atoms, 576 k-points) to 6.5 min (56 atoms, 144 k-points) on 16 vCPUs, summing to 53 min.", "r²SCAN single point (14 atoms, 72 k-points): 22 s on 4 vCPUs (Intel Xeon).", "Together these used 21 vCPU-hours.", "Its runs, timed or not, include those on the perfect crystal."]}}